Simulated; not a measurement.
{"material": "amorphous As₂₁Se₆₇S₁₂", "family": "infrared chalcogenide glasses", "design": {"base": "Se", "second": "As", "second_percent": 21, "third": "S", "third_percent": 12, "fourth": null, "fourth_percent": 0}, "nominal_atomic_percent": {"As": 21.0, "S": 12.0, "Se": 67.0}, "method": "A learned potential (a NEP) cooled 6 melts of about 100 atoms (starting temperature 1200 K) at 0.7 K/ps, under 0.3 GPa, and another, PET-MAD, annealed them. r²SCAN+rVV10 then relaxed each glass's atoms and volume at 0 K. The melts were cooled under a load, which was chosen to bring six trial glasses near their measured densities. So fast a quench leaves more disorder than a real glass has, and the composition may really crystallise or unmix. VASP then calculated the cells in r²SCAN+rVV10 at one k-point, without spin. A cell counts as relaxed if no force is over 0.15 eV/Å. A learned potential proposes how the ions follow a strain or a field, and directions in which it slides are pinned. That can leave one cell's modulus a fifth too high. The moduli are Voigt's averages, an upper bound. Neighbours are counted within 0.4 Å of the sum of their covalent radii but not across four-membered rings, and their means are over the atoms. The mean bond length averages each kind of bond's median. The formation energy is from the elements' crystals and molecules, whose runs had their own cutoff and k-meshes, with no correction. The electrons' responses are plain r²SCAN's. The spectrum is of independent electrons on a finer mesh, with the empty bands raised by HSE06's shift. Tauc's line is fitted where α is 100,000 to 400,000 per cm. The index is at 1550 nm, from that spectrum alone. The index leaves out the defects' absorption, below the Tauc gap or under 0.25 eV in r²SCAN. A nearly gapless cell's index can be a fifth from the others'.", "check_against_measurements": {"summary": "Against measurements on chalcogenide films and glasses, this method's mean error, and its root-mean-square error in a change, were: density 3% low and 4% (32 cases, and 1 with no value); Young's modulus 14% low and 20% (32 cases); index 7% high and 11% (18 cases); dielectric constant κ 4% high and 24% (8 cases, and 2 with no value); Tauc gap 22% low and 29% (27 cases). Over amorphous materials of all sorts, they were 1% high and 2% for 50 bond lengths, and 1% high and 13% for 53 coordination numbers. Between like materials the Tauc gap did no better than predicting no change. There were too few cases to judge dielectric constant κ. No formation energy or thermal conductivity was compared.", "properties": {"density": {"bar": "met", "least_change_taken_as_resolved": "10%"}, "Young's modulus": {"bar": "missed, with an error in a change of 20%, against a bar of 13% and 44% for predicting no change", "least_change_taken_as_resolved": "22%"}, "refractive index": {"bar": "missed, with an error in a change of 11%, against a bar of 3.5% and 22% for predicting no change", "least_change_taken_as_resolved": "13%"}, "mean bond length": {"bar": "missed, with an error in a change of 2.7% among films, against a bar of 2% and 22% for predicting no change", "least_change_taken_as_resolved": "4%"}, "mean coordination number": {"bar": "missed, with an error in a change of 13% (15% among films), against a bar of 10% and 69% for predicting no change", "least_change_taken_as_resolved": "17%"}}, "failed": {"Tauc gap, between like materials": "an error in a change of 29%, against a bar of 9% and 24% for predicting no change"}}, "remarks": ["Tauc's line is fitted to the cells' mean r²SCAN spectrum of independent electrons, raised by that much, where α is 100,000 to 400,000 cm⁻¹."], "density_g_per_cm3": {"mean": 4.049, "standard_error": 0.016, "cells": 5}, "youngs_modulus_gpa": {"mean": 12.371, "standard_error": 0.572, "cells": 5}, "refractive_index": {"mean": 2.635, "standard_error": 0.029, "cells": 4}, "static_dielectric_constant": {"mean": 8.644, "standard_error": 0.438, "cells": 3}, "tauc_gap_ev": {"mean": 1.593, "standard_error": 0.02, "cells": 4}, "mean_coordination": {"mean": 2.213, "standard_error": 0.005, "cells": 5}, "mean_bond_length_angstrom": {"mean": 2.364, "standard_error": 0.002, "cells": 5}, "formation_energy_ev_per_atom": {"mean": 0.027, "standard_error": 0.003, "cells": 5}, "reuss_lower_bound_on_youngs_modulus_gpa": 10.83, "neighbours": {"As": {"S": {"number": 0.558, "median_distance_angstrom": 2.277}, "Se": {"number": 2.471, "median_distance_angstrom": 2.428}}, "S": {"As": {"number": 0.967, "median_distance_angstrom": 2.277}, "S": {"number": 0.1, "median_distance_angstrom": 2.02}, "Se": {"number": 0.933, "median_distance_angstrom": 2.206}}, "Se": {"As": {"number": 0.772, "median_distance_angstrom": 2.428}, "S": {"number": 0.168, "median_distance_angstrom": 2.206}, "Se": {"number": 1.057, "median_distance_angstrom": 2.357}}}, "spectrum": {"note": "Near and below the gap it includes the defect states that so fast a quench leaves.", "photon_energy_ev": [0.6, 1.1, 1.6, 2.1, 2.6, 3.1, 3.6, 4.1, 4.6], "epsilon_2": [0.0, 0.001, 0.113, 1.187, 4.134, 6.261, 7.609, 8.449, 8.268]}, "notes_on_the_results": {"remarks": ["Cell 1 gave no response to a field. The electrons didn't reach self-consistency.", "Cell 6 gave no relaxation. The relaxation stalled.", "HSE06's highest filled and lowest empty levels at Γ, which may be a defect's, lie 2.05, 1.16, 2.01, 1.94 eV apart in the cells. It puts the six levels on each side of the gap 0.60 eV further apart, on average, than r²SCAN does.", "The cells' own indices are 2.610, 2.719, 2.596, 2.612, and those cells' mean density is 4.050 g/cm³."]}, "run_times": ["melt and quench on a learned NEP in LAMMPS, and an anneal on PET-MAD-S 1.6, 6 runs (97 to 103 atoms): 702 to 1,269 s each on 4 vCPUs (AMD EPYC, Intel Xeon).", "r²SCAN+rVV10 relaxation in VASP, 6 runs (97 to 103 atoms): 643 to 16,929 s each on 16 vCPUs (AMD EPYC, Intel Xeon).", "r²SCAN response to a field in VASP, with no result: 6,234 s on 16 vCPUs (AMD EPYC).", "r²SCAN+rVV10 elastic constants in VASP, 5 runs (97 to 103 atoms): 649 to 1,510 s each on 16 vCPUs (AMD EPYC, Intel Xeon).", "HSE06 levels in VASP, 4 runs (97 to 103 atoms): 227 to 313 s each on 16 vCPUs (AMD EPYC).", "r²SCAN optical spectrum in VASP, 4 runs (97 to 103 atoms): 638 to 1,102 s each on 16 vCPUs (AMD EPYC).", "r²SCAN response to a field in VASP, 3 runs (97 to 103 atoms): 1,921 to 3,626 s each on 16 vCPUs (AMD EPYC, Intel Xeon).", "r²SCAN+rVV10 force constants in VASP, 3 runs (97 to 103 atoms): 582 to 1,128 s each on 16 vCPUs (AMD EPYC, Intel Xeon)."]}